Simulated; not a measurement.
{"formula": "Fr2NaCmBr6", "space_group": "Fm-3m", "property": "lattice thermal conductivity", "of": {"temperature_K": 300}, "method": {"name": "the phonons' Boltzmann equation with three-phonon, four-phonon and isotope scattering but none by spins, and wave-like tunnelling between branches, on forces from r²SCAN+rVV10", "program": "The DFT code, phono3py 4.13 and FourPhonon 1.3, with our own scripts for the force constants", "known_error": "In our tests near 300 K, some in PBEsol, crystals that were too anharmonic for this method or had imaginary modes came out at 0.3 to 4 times the measured value."}, "notes": ["The crystal is taken as perfectly ordered, and any mixing of its elements on one kind of site, as in a solid solution, would usually lower the conductivity, and greatly if their masses differ widely.", "The forces are those of the ferromagnetic state that was calculated, at 0 K. Heat that the spins carry is left out, and so is their scattering of phonons. That scattering would lower the lattice's part, above all where the spins are disordered. In our test at 300 K, MnF₂, MnO and MnTe, and NiO and Fe₂O₃ with a U, came out at 0.7 to 1.4 times their measured conductivities, but Cr₂O₃ at 3.4 times.", "Fr and Cm are each taken as one isotope, and the defects that radioactive decay leaves in a real crystal, which lower its conductivity, are left out.", "Wavevectors q are in the reciprocal axes of the conventional cell.", "The vibrations are calculated without spin–orbit coupling, which can shift them with such heavy atoms.", "We haven't tested the vibrations of any compound of Np, Pu, Am or Cm against measurement.", "The remaining notes are on the crystal's structure and ground state.", "Nearly all the compounds of Cm and Fr from which the hull is built are copies of like elements' compounds, so a missing competing phase is likelier than usual.", "The gap of a halide in r²SCAN+rVV10 is typically 25 to 35% too narrow, by our tests.", "With spin–orbit coupling a gap in r²SCAN+rVV10 is usually too narrow, so it needn't be nearer the real one than the gap without.", "r²SCAN+rVV10 can choose the wrong magnetic order, or give one to a crystal that really has none."], "caution": "Some of these results are doubtful; see the notes after them.", "structure": {"cell": {"a": 11.361}, "sites": [["Fr", "8c", 0.25, 0.25, 0.25], ["Na", "4a", 0, 0, 0], ["Cm", "4b", 0.5, 0.5, 0.5], ["Br", "24e", 0.2509, 0, 0]], "relaxed_in": "r²SCAN+rVV10", "starting_structure": "a guess, made by putting other elements into another crystal's structure, with its cell estimated from like compounds, by learned potentials and a fit to DFT's volumes"}, "values": {"conductivity_W_per_m_K": null}, "ground_state": {"method": "r²SCAN+rVV10", "program": "dft", "energy_above_hull_meV_per_atom": 0, "magnetic_order": "ferromagnetic", "kind_of_order_is_decided_in_this_method": false}, "notes_on_the_results": {"notes": ["The conductivity isn't settled, since at 300 K the calculated widths of its phonons are on average 24.8% of their frequencies, counting none as over 100%, and we trust this perturbation theory only up to 8%. Without four-phonon scattering, whose calculated rates are unsure once they are so high, the mean width would be 13.6%. The fitted force constants give no imaginary phonon.", "The solution itself came to 0.22 W/(m K), as a mean over directions. That and the figures below may be far off, and count as no values. In our tests, crystals that were too anharmonic mostly came out at 0.4 to 0.9 times their measured conductivities, but CuI at 4 times. The force constants were fitted to the forces in 52 randomly displaced supercells, with Born charges found by perturbation theory with PBEsol+U, on the crystal as relaxed in that, with a U of 4 eV on Cm.", "The heat capacity is 1.11 MJ/(m³ K). In displacements as large as classical thermal motion's, the cubic forces are 27% of the harmonic ones. The strongest bonds set that figure, which says little of a loosely held atom. Over all the modes, most of which carry little heat, the phonons' widths are on average 24.8% of their frequencies, and would be 13.6% without four-phonon scattering. Four-phonon collisions make 37% of the scattering of those that carry the heat.", "Half of the heat is carried by phonons below 41 cm⁻¹, and nine tenths below 152, in a spectrum that reaches 209 and whose widest gap runs from 79 to 133. Half is carried by free paths of over 1.1 nm, in modes that hold 4.6% of the heat capacity. Half is carried by phonons that are faster than 1.2 km/s, and half by those that live longer than 0.86 ps. These medians follow whichever modes still carry the heat, so more scattering can raise them.", "By frequency, in steps of 20 cm⁻¹ from zero, the shares of the heat are 26, 24, 5, 6, 0, 0, 10, 22 and 4%, with 4% above 180. By branch, counted from the lowest at each wavevector, the first 6 carry 6, 9, 8, 1, 2 and 18%, and the other 24 together 55%.", "These are the 8 modes with the largest shares of the heat on this mesh of 729 wavevectors, each with its number of equivalent wavevectors, its frequency, speed and lifetime, and their joint share: branch 6 at q = (1/9, 1/9, 1/9), ×8, 13 cm⁻¹, 2.3 km/s, 7.2 ps, 7.7%; branch 6 at q = (2/9, 0, 0), ×6, 17 cm⁻¹, 2.2 km/s, 6.1 ps, 4.3%; branch 6 at q = (2/9, 2/9, 0), ×12, 21 cm⁻¹, 1.9 km/s, 3.1 ps, 2.7%; branch 3 at q = (1/3, 1/9, 1/9), ×24, 15 cm⁻¹, 1.3 km/s, 3.5 ps, 2.6%; branch 23 at q = (7/9, 1/3, 1/9), ×48, 145 cm⁻¹, 1.7 km/s, 0.86 ps, 1.9%; branch 23 at q = (7/9, 5/9, 1/9), ×48, 144 cm⁻¹, 1.6 km/s, 0.86 ps, 1.7%; branch 6 at q = (1/3, 1/9, 1/9), ×24, 24 cm⁻¹, 1.6 km/s, 1.2 ps, 1.5%; branch 2 at q = (1/9, 1/9, 1/9), ×8, 9 cm⁻¹, 1.5 km/s, 3.2 ps, 1.4%. The modes nearest Γ also stand for the longer waves that the mesh misses, so their shares, and those of the lowest frequencies, depend on the mesh. The four-phonon rates are sampled at random, so the lifetime and share of a mode that is scattered mostly that way can be far off.", "It would be 40% higher without four-phonon scattering, the same with one isotope of each element, and 1% higher by relaxation times. Tunnelling between modes gives 52% of it, or 0.11 W/(m K), which is left out of the shares of the heat above. Our own correction for the longest sound waves, which phono3py's mesh samples poorly, gives 4% of the conductivity. In grains of 100 nm, whose walls scatter every phonon, it is 0.22 W/(m K), or 100% as much. That includes 0.11 W/(m K) of tunnelling, which was calculated again with the walls' scattering added to the modes' widths. Of the heat in those grains, tunnelling aside, half is carried below 42 cm⁻¹ and nine tenths below 153, and the lowest three branches carry 24%. Tunnelling isn't calculated again for the mean values without four-phonon scattering and with one isotope of each element, but is held at 0.11 W/(m K).", "By the fitted force constants, the lowest optical mode at Γ is 8 cm⁻¹, with 100% of its kinetic energy on Br; and the lowest mode of the waves that double the cell, at X, is 12 cm⁻¹, moving the atoms mostly across the wavevector, with 100% of its kinetic energy on Br. Under 40 cm⁻¹ the fit can be off by tens of cm⁻¹, and can hide a weak instability. A mode can be low because its atoms are heavy, so these shares needn't show which atom is held most loosely.", "At 300 K its phonons are strongly damped. Heat then also shifts their frequencies, which is left out, and can change the value by a third or more.", "In its harmonic spectrum, by frozen waves, a mode at Γ or on the zone's boundary is too soft, beside the calculation's noise, to be sure of its frequency or that it's real.", "The remaining notes are on the crystal's structure and ground state.", "The magnetic order is undecided, since the lowest states are too close to rank with confidence. The spins lie 8.0 Å or more apart and hardly couple, so they would be paramagnetic at all but the lowest temperatures.", "The gap depends on the order: in r²SCAN+rVV10 and on the same k-points, another state, with opposed spins and no net moment, has a gap that is 0.09 eV wider."]}, "run_times": {"this_property": ["Drawing of randomly displaced supercells: 1 s on 4 vCPUs (AMD EPYC).", "r²SCAN+rVV10 single point, 56 runs (spin-polarised): from 92 s (30 atoms, 4 k-points) to 6.0 min (40 atoms, 4 k-points) on 16 vCPUs, summing to 3.4 h.", "PBEsol+U single point (10 atoms, 3×3×3 k-mesh, spin-polarised): 8 s on 4 vCPUs (Intel Xeon).", "PBEsol+U relaxation, 2 runs (10 atoms, spin-polarised): 41 s (5×5×5 k-mesh, 2 steps) and 47 s (3×3×3 k-mesh, 6 steps) on 4 vCPUs (Intel Xeon).", "PBEsol+U single point with band energies, 2 runs (10 atoms, 5×5×5 k-mesh, spin-polarised): 29 s (bands at 2 k-points) and 33 s (bands at 22 k-points) on 4 vCPUs (Intel Xeon).", "PBEsol+U DFPT permittivity and Born charges with their ground state (10 atoms, 3×3×3 k-mesh, 4×4×4 k-mesh for the field's response in a reduced basis, 8×8×8 k-mesh for the sum of the electric susceptibility, spin-polarised): 3.8 min on 4 vCPUs (Intel Xeon).", "phono3py and FourPhonon, phonon Boltzmann transport with three-phonon scattering and randomly sampled four-phonon processes, after a fit of force constants to given forces (10 atoms, 729 three-phonon q-points): 52 s on 16 vCPUs (AMD EPYC).", "Together these used 56 vCPU-hours."]}}